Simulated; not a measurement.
{"formula": "Cs2MnSnTe4", "space_group": "Fddd", "property": "surface energy and band edges", "of": {"face": "(0 1 0)", "termination": "2 Te, with Cs2MnSn at 1.50 Å beneath it as cut"}, "method": {"name": "r²SCAN+rVV10 on a slab, with HSE06 for the band edges that are marked so", "program": "dft", "known_error": "Magnets with a gap are untested, and on ten faces of other crystals ionisation energies were on average 0.8 eV too low in r²SCAN and 0.4 eV off in HSE06, and up to 1.7 and 1.1 too low."}, "notes": ["The slab was started in the crystal's magnetic order, and no other was tried at the face.", "The band edges are the crystal's own, and leave out the face's states in the gap.", "The moments are sizes, for each element's outermost atoms, however deep those lie. Each is within a sphere whose radius is about 0.4 of its atom's shortest bond, so a change in that bond at the face changes the value by that alone.", "The cut breaks 13.7 Cs–Te (3.98 to 4.07 Å) bonds per nm², for the two new faces together.", "The slab's atoms weren't shaken in DFT, so any distortion that orders the orbitals at the face may have been missed. In our tests with a U on six faces whose ions have a choice of orbitals, shaking lowered two surface energies, by 12 and 23%.", "The slab is bare and stoichiometric. A learned potential (PET-OMat) chose its cut and starting positions, from which r²SCAN+rVV10 relaxed it, with its middle held. A reconstruction may have been missed.", "The values leave out spin–orbit coupling.", "The remaining notes are on the crystal's structure and ground state.", "Without a U, the gap in r²SCAN+rVV10 of a compound with moments on an open d shell can be several times too narrow.", "r²SCAN+rVV10 can choose the wrong magnetic order, or give one to a crystal that really has none."], "structure": {"origin_choice": 2, "cell": {"a": 6.768, "b": 14.936, "c": 25.973}, "sites": [["Cs", "16g", 0.125, 0.125, 0.4403], ["Mn", "8a", 0.125, 0.125, 0.125], ["Sn", "8b", 0.125, 0.125, 0.625], ["Te", "32h", 0.1241, 0.2751, 0.9363]], "relaxed_in": "r²SCAN+rVV10", "starting_structure": "a measured one from the Crystallography Open Database", "slab": {"atoms": 96, "thickness_A": 22.4, "surface_cell": {"a": 13.42, "b": 13.54, "gamma": 104.6}}}, "values": {"surface_energy_J_per_m2": 0.27, "ionisation_energy_eV": 5.09, "electron_affinity_eV": 3.93, "ionisation_energy_hse06_eV": 5.44, "electron_affinity_hse06_eV": 3.77, "gap_at_face_eV": 0.82, "filled_surface_states_above_valence_top_eV": 0.34, "tensile_surface_stress_averaged_over_directions_N_per_m": -0.2, "outer_atoms_move_out_from_slab_middle_A": {"Te": -0.1}, "moment_within_spheres_of_topmost_atoms_μB": {"Mn": 4.36}, "their_moment_within_spheres_in_the_crystal_μB": {"Mn": 4.37}}, "ground_state": {"method": "r²SCAN+rVV10", "program": "dft", "energy_above_hull_meV_per_atom": 4, "magnetic_order": "antiferromagnetic"}, "notes_on_the_results": {"notes": ["Another cut of this face gives 0.27 J/m²."]}, "run_times": {"this_property": ["The learned potential PET-OMat, first guess at the structure, which DFT may not use (32 atoms): 7 s on 4 vCPUs (Intel Xeon).", "The learned potential PET-OMat, screening and relaxations of candidate slabs, 4 runs: from 44 s (at most 96 atoms, 1 face) to 5.9 min (at most 96 atoms, 11 faces) on 16 vCPUs, summing to 12 min.", "r²SCAN+rVV10 relaxation in a fixed cell, 8 runs (4 k-points, spin-polarised, cell with vacuum): from 35 s (32 atoms, 5 steps) to 6.7 min (96 atoms, 5 steps) on 16 vCPUs, summing to 26 min.", "r²SCAN+rVV10 single point, 16 runs (spin-polarised): from 15 s (32 atoms, 2 k-points, cell with vacuum) to 5.2 min (96 atoms, 9 k-points, cell with vacuum) on 16 vCPUs, summing to 26 min.", "r²SCAN+rVV10 single point with band energies, 5 runs (spin-polarised): from 13 s (32 atoms, 6 k-points, bands at 1 k-point) to 11 min (96 atoms, 4 k-points, bands at 14 k-points, cell with vacuum) on 16 vCPUs (AMD EPYC), summing to 33 min.", "HSE06 single point with band energies (32 atoms, 4 k-points, bands at 2 k-points, spin-polarised): 70 s on 32 vCPUs (Intel Xeon).", "HSE06 single point, 3 runs (spin-polarised, cell with vacuum): from 1.7 min (32 atoms, 2 k-points) to 23 min (64 atoms, 4 k-points) on 16 vCPUs (AMD EPYC), summing to 29 min.", "HSE06 single point (64 atoms, 4 k-points, spin-polarised, cell with vacuum): 16 min on 32 vCPUs (Intel Xeon).", "Together these used 43 vCPU-hours.", "These runs were for 4 cuts of its faces together."]}}